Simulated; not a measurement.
{"material": "amorphous SiO₂/largely crystalline HfO₂ with an oxide layer of 50% Ca and 50% Dy", "family": "dipole layers between amorphous silica and largely crystalline hafnia", "design": {"dopant": "Ca", "codopant": "Dy", "share": 50}, "added_cations_1e14_per_cm2": {"Ca": 3.63, "Dy": 3.63}, "method": "Learned potentials made this structure. NEP89 quenched the two films, and PET-MAD relaxed them, and then, with every mass set to 25 u, melted the middle of the stack at 5000 K, held it at 3200 K for 4.5 ps, cooled it to 1400 K in 9 ps and then to 100 K, and relaxed it. r²SCAN in our DFT code at 500 eV (PAW, Γ point, dipole correction) then relaxed it for up to 12 steps, towards 0.12 eV/Å. Atoms tagged 0 stayed where the potentials put them, and those tagged 2 moved as one body. The undoped stacks' and crystalline oxides' values were calculated beforehand in our DFT code, with the same PAW files. A threshold shift is the vacuum step of a blank, which is the same stack with a layer of HfO₂, less this stack's. The learned potential is poor for open 4f shells, so it melted Y in place of Dy, and only the DFT relaxation tells the two apart. There Dy is trivalent, with its 4f electrons held in the core, so their levels are left out of the gap.", "check_against_measurements": "This method missed its check: for six elements, differences between mean shifts were 0.32 V off, where 0.25 was allowed and predicting no change gives 0.44. That supports a large change's direction, and not its size. The other quantities are unchecked. No measured shift was compared for Ca. Measured with Dy alone, in other stacks: about −0.25 V from a 1 nm cap, of which an unknown share reached the interface (Van Elshocht et al., Journal of Vacuum Science and Technology B 27, 209, 2009).", "limits": "There is no silicon channel, gate metal or fixed charge, and the layer was put at the interface by hand. The potentials have no explicit long-range electrostatics. PET-MAD's energies favour large dipoles more than r²SCAN's do, so it probably exaggerates differences between layers. The slab's free faces can set its gap. The melt's height is fixed by an assumed volume for each oxide, which the added thickness mostly repeats.", "note": "This is one small glass. Its step scatters from glass to glass by 0.6 to 1.2 V, depending on the layer, so only the mean of many is a prediction. A state's shares are as our DFT code divides it among the atoms, and another division would give other shares.", "caution": "Some of these results are doubtful; see the notes after them.", "zero_of_the_shifts": "The blank only adds HfO₂ to HfO₂, which should shift nothing, yet its vacuum step lies 0.26 ± 0.05 V from that of the stack with no layer, for an unknown cause. So the zero of these shifts is unsure by about that much, and those from the blank were mostly more negative than the measured ones.", "threshold_shift_of_all_cells_V": {"mean": -0.68, "standard_error": 0.082, "cells": 128, "mean_from_the_stack_with_no_layer": -0.415}, "r2SCAN": {"vacuum_step_hafnia_less_silica_eV": -1.973, "slab_gap_eV": 3.547, "highest_filled_state_shares": {"O": 0.94, "Si": 0.0, "Hf": 0.04, "Dy": 0.0, "Ca": 0.01}, "lowest_empty_state_shares": {"O": 0.4, "Si": 0.0, "Hf": 0.59, "Dy": 0.0, "Ca": 0.0}, "threshold_shift_V": 1.022, "largest_force_left_eV_per_angstrom": 0.096, "dopants": {"Ca": {"effective_coordination_number": 4.26, "oxygen_bond_angstrom": 2.348, "share_of_its_oxygens_on_Si": 0.41, "share_of_its_oxygens_on_Hf": 0.71}, "Dy": {"effective_coordination_number": 5.38, "oxygen_bond_angstrom": 2.278, "share_of_its_oxygens_on_Si": 0.37, "share_of_its_oxygens_on_Hf": 0.68}}, "Si_O_Si_bridges": 43, "oxygens_on_one_Si": 11, "O_O_bonds": 0}, "structure_from_the_learned_potentials": {"cell_angstrom": [10.5, 10.5, 29.0], "elements": "O O O O Si O O Si O O O Si O O Si O O Si O O O O O O O O O O Si O Si O Si O O Si O Si O O O O Si O Si O O Si O O Si Si Si O O Si O O O O O Si Si O Si Si O Si Si Si O O O O O O O O O O Hf Hf Hf Hf Hf O Hf O O Hf Hf O O O O O O O O Hf O O O Hf Hf O Hf O O Hf Hf O Hf O O Hf O O O O O O Hf O O Hf Hf Hf O O Hf Hf Hf O Hf O O O O O O O O O Dy Dy O Ca O O O Dy Dy O Ca Ca O O O O O Ca", "tags": "010000101011000010001100101101100111011101101010101010001111111000110110212121212221211122121222221122121221111222212111122112112111222211111221111111111111111111", "positions_angstrom": [[1.927, 1.31, 7.649], [8.115, 9.749, 12.692], [3.949, 4.829, 5.878], [0.362, 1.265, 5.528], [1.901, 1.433, 6.017], [4.692, 8.739, 5.394], [8.236, 7.199, 13.387], [2.369, 4.428, 6.008], [1.243, 0.21, 9.921], [0.579, 6.617, 7.452], [0.445, 6.536, 11.838], [5.225, 4.965, 11.57], [9.398, 4.539, 7.229], [5.057, 4.369, 8.079], [8.849, 8.543, 6.074], [2.846, 0.21, 5.502], [1.783, 0.268, 12.347], [0.757, 1.27, 8.766], [10.086, 7.746, 5.353], [2.122, 8.178, 5.873], [9.87, 1.001, 11.811], [0.455, 5.975, 14.825], [7.41, 8.107, 5.441], [7.438, 3.297, 8.455], [5.234, 2.382, 9.766], [5.612, 6.641, 6.688], [4.629, 8.056, 9.657], [2.161, 7.028, 9.786], [5.364, 5.053, 6.648], [2.23, 4.758, 16.062], [3.348, 0.471, 12.792], [6.166, 9.104, 7.512], [8.04, 3.655, 6.977], [4.389, 3.713, 12.209], [0.06, 5.344, 9.558], [8.804, 8.336, 9.303], [9.86, 1.13, 7.961], [0.954, 1.346, 11.121], [8.185, 8.9, 15.292], [0.466, 2.418, 9.858], [2.357, 2.89, 5.455], [8.608, 9.872, 9.962], [8.77, 8.631, 13.786], [6.804, 4.389, 6.167], [2.957, 3.231, 12.756], [1.598, 4.3, 7.464], [3.417, 7.767, 12.037], [5.981, 8.136, 6.204], [7.126, 1.119, 11.223], [1.528, 5.65, 5.254], [5.624, 1.05, 10.573], [9.491, 1.085, 6.374], [6.03, 3.644, 9.164], [8.904, 10.156, 5.922], [3.611, 9.394, 7.7], [0.962, 7.053, 5.935], [6.02, 5.872, 12.585], [10.324, 8.026, 9.777], [7.777, 7.358, 10.012], [2.219, 4.445, 13.526], [6.417, 4.464, 10.525], [8.466, 0.164, 11.355], [3.57, 7.184, 10.528], [8.875, 8.168, 7.648], [4.966, 9.235, 8.591], [0.256, 5.11, 7.967], [4.153, 5.682, 10.613], [1.202, 4.507, 14.798], [3.306, 9.262, 6.101], [0.644, 6.738, 10.256], [5.544, 10.419, 9.472], [8.444, 2.309, 6.154], [2.592, 6.631, 23.684], [2.596, 10.464, 19.98], [2.588, 1.382, 23.687], [1.589, 0.394, 15.442], [6.09, 9.071, 23.743], [7.548, 1.279, 17.666], [4.337, 1.421, 21.733], [0.321, 7.531, 18.164], [9.59, 5.26, 22.213], [4.34, 2.674, 23.317], [0.841, 7.923, 23.315], [2.274, 3.472, 17.716], [7.839, 7.924, 23.315], [6.418, 2.978, 19.587], [0.716, 6.221, 19.56], [3.483, 2.487, 16.431], [7.839, 1.424, 21.732], [0.84, 2.673, 23.316], [1.045, 1.156, 19.626], [2.59, 9.071, 23.747], [3.83, 9.939, 13.914], [0.842, 4.145, 21.927], [0.836, 1.422, 21.731], [2.59, 3.822, 23.745], [9.589, 6.628, 23.685], [7.837, 6.673, 21.73], [2.58, 5.55, 20.137], [3.471, 0.639, 15.643], [6.088, 6.63, 23.685], [9.59, 3.819, 23.738], [5.608, 7.882, 15.065], [2.592, 0.01, 22.218], [7.194, 10.423, 16.195], [6.09, 1.381, 23.687], [6.09, 5.26, 22.214], [0.858, 1.962, 17.796], [10.36, 9.002, 13.801], [7.819, 4.788, 19.047], [4.4, 2.754, 20.005], [7.84, 9.396, 21.927], [6.09, 0.01, 22.217], [9.59, 9.068, 23.738], [6.09, 3.822, 23.742], [7.878, 1.479, 19.632], [4.338, 6.671, 21.728], [2.558, 7.591, 15.373], [9.527, 5.387, 20.146], [0.777, 4.916, 18.01], [4.879, 8.08, 19.539], [4.34, 4.144, 21.928], [4.34, 7.922, 23.315], [4.578, 1.443, 18.584], [8.011, 6.546, 18.24], [7.84, 2.674, 23.316], [4.282, 7.835, 16.444], [4.359, 6.197, 19.204], [4.34, 9.394, 21.928], [3.714, 9.719, 17.105], [1.322, 6.625, 16.682], [4.652, 9.934, 18.938], [9.592, 0.009, 22.215], [0.844, 9.396, 21.928], [2.59, 5.259, 22.215], [7.839, 4.146, 21.926], [6.287, 0.015, 20.108], [6.12, 5.485, 20.069], [9.041, 2.996, 19.088], [9.638, 0.354, 20.018], [5.307, 6.369, 17.355], [9.59, 1.377, 23.688], [0.839, 6.67, 21.73], [4.158, 4.102, 18.47], [9.348, 2.692, 16.836], [1.559, 7.636, 13.343], [2.347, 2.748, 19.757], [7.297, 6.695, 16.115], [3.342, 1.905, 13.685], [6.265, 9.324, 17.633], [1.848, 2.622, 11.769], [5.678, 2.778, 17.12], [0.046, 0.792, 14.163], [5.667, 1.048, 15.659], [7.23, 8.036, 19.645], [5.65, 8.046, 12.921], [0.242, 3.224, 15.006], [7.54, 4.091, 17.061], [2.883, 6.891, 17.894], [4.473, 0.669, 11.655], [8.836, 1.068, 15.462], [8.236, 5.942, 11.563]]}, "structure_after_r2SCAN": {"cell_angstrom": [10.5, 10.5, 29.0], "elements": "O O O O Si O O Si O O O Si O O Si O O Si O O O O O O O O O O Si O Si O Si O O Si O Si O O O O Si O Si O O Si O O Si Si Si O O Si O O O O O Si Si O Si Si O Si Si Si O O O O O O O O O O Hf Hf Hf Hf Hf O Hf O O Hf Hf O O O O O O O O Hf O O O Hf Hf O Hf O O Hf Hf O Hf O O Hf O O O O O O Hf O O Hf Hf Hf O O Hf Hf Hf O Hf O O O O O O O O O Dy Dy O Ca O O O Dy Dy O Ca Ca O O O O O Ca", "tags": "010000101011000010001100101101100111011101101010101010001111111000110110212121212221211122121222221122121221111222212111122112112111222211111221111111111111111111", "positions_angstrom": [[1.927, 1.31, 7.649], [8.126, 9.722, 12.65], [3.949, 4.829, 5.878], [0.362, 1.265, 5.528], [1.901, 1.433, 6.017], [4.692, 8.739, 5.394], [8.37, 7.206, 13.472], [2.369, 4.428, 6.008], [1.261, 0.214, 9.929], [0.579, 6.617, 7.452], [0.554, 6.547, 11.855], [5.187, 5.074, 11.539], [9.398, 4.539, 7.229], [5.057, 4.369, 8.079], [8.849, 8.543, 6.074], [2.846, 0.21, 5.502], [1.849, 0.279, 12.383], [0.757, 1.27, 8.766], [10.086, 7.746, 5.353], [2.122, 8.178, 5.873], [9.907, 0.993, 11.836], [0.545, 6.065, 14.848], [7.41, 8.107, 5.441], [7.438, 3.297, 8.455], [5.275, 2.413, 9.794], [5.612, 6.641, 6.688], [4.631, 8.068, 9.658], [2.124, 7.144, 9.748], [5.364, 5.053, 6.648], [2.301, 4.803, 16.037], [3.411, 0.522, 12.807], [6.166, 9.104, 7.512], [8.04, 3.655, 6.977], [4.425, 3.783, 12.197], [0.098, 5.337, 9.564], [8.748, 8.365, 9.294], [9.86, 1.13, 7.961], [0.973, 1.347, 11.124], [8.238, 9.024, 15.277], [0.46, 2.412, 9.871], [2.357, 2.89, 5.455], [8.64, 9.914, 9.936], [8.826, 8.692, 13.786], [6.804, 4.389, 6.167], [2.991, 3.285, 12.726], [1.598, 4.3, 7.464], [3.381, 7.896, 12.012], [5.981, 8.136, 6.204], [7.158, 1.128, 11.223], [1.528, 5.65, 5.254], [5.662, 1.062, 10.562], [9.491, 1.085, 6.374], [6.041, 3.676, 9.166], [8.904, 10.156, 5.922], [3.611, 9.394, 7.7], [0.962, 7.053, 5.935], [5.964, 6.04, 12.52], [10.214, 7.963, 9.853], [7.645, 7.459, 9.98], [2.256, 4.501, 13.49], [6.377, 4.575, 10.491], [8.501, 0.174, 11.347], [3.521, 7.266, 10.519], [8.875, 8.168, 7.648], [4.966, 9.235, 8.591], [0.256, 5.11, 7.967], [4.038, 5.742, 10.644], [1.268, 4.588, 14.777], [3.306, 9.262, 6.101], [0.649, 6.737, 10.266], [5.545, 10.436, 9.46], [8.444, 2.309, 6.154], [2.884, 6.893, 23.749], [2.862, 10.706, 20.038], [2.88, 1.644, 23.752], [1.779, 0.518, 15.497], [6.381, 9.333, 23.808], [7.785, 1.497, 17.722], [4.629, 1.683, 21.798], [0.607, 7.714, 18.197], [9.882, 5.522, 22.278], [4.632, 2.936, 23.382], [1.133, 8.185, 23.38], [2.533, 3.663, 17.76], [8.13, 8.186, 23.379], [6.688, 3.206, 19.667], [1.01, 6.426, 19.608], [3.718, 2.624, 16.486], [8.131, 1.686, 21.797], [1.132, 2.935, 23.38], [1.318, 1.392, 19.692], [2.882, 9.334, 23.811], [3.979, 10.043, 13.942], [1.133, 4.407, 21.992], [1.128, 1.684, 21.796], [2.882, 4.085, 23.809], [9.88, 6.89, 23.75], [8.129, 6.935, 21.795], [2.877, 5.773, 20.195], [3.665, 0.8, 15.66], [6.38, 6.892, 23.75], [9.882, 4.081, 23.803], [5.691, 7.937, 15.053], [2.884, 0.272, 22.283], [7.422, 10.602, 16.25], [6.381, 1.643, 23.752], [6.382, 5.522, 22.279], [1.116, 2.179, 17.849], [10.41, 9.109, 13.806], [8.101, 4.984, 19.085], [4.666, 2.978, 20.064], [8.131, 9.659, 21.992], [6.382, 0.272, 22.282], [9.882, 9.33, 23.803], [6.382, 4.084, 23.806], [8.133, 1.688, 19.696], [4.63, 6.933, 21.793], [2.658, 7.693, 15.363], [9.801, 5.641, 20.203], [1.021, 5.088, 18.096], [5.036, 8.287, 19.555], [4.631, 4.406, 21.992], [4.631, 8.184, 23.38], [4.852, 1.652, 18.666], [8.282, 6.707, 18.221], [8.132, 2.936, 23.38], [4.385, 7.948, 16.434], [4.626, 6.386, 19.203], [4.632, 9.657, 21.993], [3.993, 9.87, 17.101], [1.465, 6.717, 16.692], [4.959, 10.135, 18.936], [9.883, 0.272, 22.28], [1.136, 9.658, 21.993], [2.882, 5.521, 22.279], [8.131, 4.408, 21.991], [6.564, 0.233, 20.171], [6.408, 5.754, 20.099], [9.303, 3.205, 19.134], [9.91, 0.602, 20.093], [5.558, 6.604, 17.394], [9.882, 1.64, 23.752], [1.131, 6.933, 21.795], [4.442, 4.284, 18.489], [9.563, 2.832, 16.888], [1.573, 7.714, 13.343], [2.624, 2.973, 19.809], [7.456, 6.822, 16.092], [3.406, 1.978, 13.675], [6.582, 9.531, 17.743], [1.885, 2.624, 11.766], [5.932, 2.942, 17.17], [0.218, 0.877, 14.204], [5.883, 1.187, 15.713], [7.456, 8.182, 19.641], [5.563, 8.229, 12.932], [0.31, 3.308, 14.975], [7.783, 4.254, 17.109], [3.102, 6.893, 17.833], [4.512, 0.694, 11.649], [9.063, 1.162, 15.543], [8.153, 6.072, 11.553]]}, "notes_on_the_results": {"known_limit": "Where our DFT code holds a lanthanide's 4f shell in the core, it uses pslibrary's PAW files with an added f projector. That projector was set by agreement with VASP, so a repeat in VASP isn't wholly independent. "}, "run_times": ["melt and quench of 2 cells with the learned potential PET-MAD, 64 runs (162 atoms): 2,986 to 5,353 s each on 4 vCPUs (AMD EPYC, Intel Xeon).", "r²SCAN relaxation in our DFT code, 128 runs (162 atoms): 137 to 1,012 s each on 16 vCPUs (AMD EPYC, Intel Xeon).", "HSE06 single point in our DFT code, 4 runs (162 atoms): 480 to 729 s each on 16 vCPUs (AMD EPYC)."]}